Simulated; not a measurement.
{"formula": "WS2", "space_group": "P6_3/mmc", "property": "a dopant's or impurity's charge states, levels and formation energy", "of": {"defect": "As on W's site"}, "series": ["Guests on W's site in WS2 (P6_3/mmc)", "As on W's site in different crystals"], "results": {"r²SCAN+rVV10": {"method": {"name": "r²SCAN+rVV10 supercell at one k-point, searched from several starting structures in PBEsol, corrected for its size, and set against HSE06's band edges, with the energies of the states that are stable or nearly so from a larger supercell of 114 atoms at four k-points", "program": "VASP 6.6.1 for the supercells and the alignment of the band edges, and our DFT code for the host's permittivities, gap in HSE06 and competing phases, with our own scripts for the search, the relaxations and the size correction", "known_error": "As it's run here, 16 levels of single donors were 0.12 eV from measured ones on average, or 39% of their mean depth. It gave no value for 4 more, which may be the harder ones. The tests of the method as it's run here weren't blind: the calculation, and our rules for which values count, were refined after results on those cases had been seen, though nothing was fitted to them. With earlier builds and no larger supercell, a blind test missed our pass mark on 20 donors, whose depths were 0.15 eV from measured ones on average (75% of the mean depth). Formation energies were checked only for 8 interstitial 3d metals in Si, and were 0.43 eV (16%) from measured ones on average, and mostly too low.", "formation_energies": "They are VASP's, all raised by 0.02 eV, which is our DFT code's difference from it on single points at a charge of −1, each with its own elements. That is because VASP's PAW files here are lighter."}, "values": {"host_band_gap_in_HSE06_eV": 1.58, "stable_charges": [0, -1, -2], "transition_levels": [{"charges": "0/-1", "above_valence_band_eV": 0.37, "below_conduction_band_eV": 1.21}, {"charges": "-1/-2", "above_valence_band_eV": 1.32, "below_conduction_band_eV": 0.26}], "formation_energy_with_fermi_level_at_valence_band_top_eV": {"+1": 3.37, "0": 3.28, "-1": 3.65, "-2": 4.96, "-3": 6.71}, "formation_energy_with_fermi_level_in_mid_gap_eV": 2.86, "growth_for_these_energies": {"favours_the_defect": "most", "chemical_potentials_from_elements_at_0_K_eV": {"As": -0.43, "W": -2.74}, "in_equilibrium_with": ["elemental S", "solid As₂S₃ from the Materials Project"]}, "unpaired_electrons": {"0": 1, "-1": 0, "-2": 1}, "capture_of_a_carrier": {"check_of_the_relaxation_energy": {"method": "r²SCAN+rVV10 in VASP, on its own structures, corrected for each cell's size", "in_the_first_supercell_at_one_k_point_eV": 0.02, "in_114_atoms_with_four_k_points_eV": 0.03}, "charge_before": 0, "captures": "electron", "zero_phonon_line_eV": 1.21, "relaxation_energy_eV": 0.02, "mean_phonon_energy_meV": null, "huang_rhys_factor": null, "classical_barrier_to_nonradiative_capture_eV": null, "emission_peak_if_radiative_eV": 1.19, "emission_width_at_300_K_eV": 0.08}}, "bader_charges": {"method": "Bader's partition of r²SCAN+rVV10's density in our DFT code, on VASP's structures and spins, in units of e. They are usually much smaller than formal charges.", "by_the_cell's_charge": {"0": {"guest": 0.78, "atom_that_it_replaces": 1.46, "nearest_neighbours": [{"element": "W", "count": 2, "mean_charge": 1.47, "in_the_perfect_crystal": 1.46}, {"element": "S", "count": 6, "mean_charge": -0.66, "in_the_perfect_crystal": -0.73}]}, "−1": {"guest": 0.8, "atom_that_it_replaces": 1.46, "nearest_neighbours": [{"element": "W", "count": 2, "mean_charge": 1.45, "in_the_perfect_crystal": 1.46}, {"element": "S", "count": 6, "mean_charge": -0.7, "in_the_perfect_crystal": -0.73}]}, "−2": {"guest": 0.79, "atom_that_it_replaces": 1.46, "nearest_neighbours": [{"element": "W", "count": 2, "mean_charge": 1.43, "in_the_perfect_crystal": 1.46}, {"element": "S", "count": 6, "mean_charge": -0.75, "in_the_perfect_crystal": -0.73}]}}}, "second_code": {"method": "Our DFT code repeated the stable states in r²SCAN+rVV10 as single points on VASP's structures and spins, with its own PAW files and its own energies of the elements. It then searched each for a lower electronic state, with the spin free and the atoms held. The structures, the band edges, any change in a larger supercell and any hydrogen-like estimate are taken from the first calculation, so those aren't checked.", "levels_above_valence_band": {"(0/−1)": {"VASP_eV": 0.37, "dft_eV": 0.36, "difference_as_percent_of_the_gap": -0.4}, "(−1/−2)": {"VASP_eV": 1.32, "dft_eV": 1.3, "difference_as_percent_of_the_gap": -1.2}}, "formation_energy_from_the_elements_in_mid_gap": {"VASP_eV": 5.15, "dft_eV": 5.17, "difference_as_percent": 0.4}, "search_by_charge": {"0": "It found no state more than 0.05 eV lower.", "−1": "It found no state more than 0.05 eV lower.", "−2": "It found no state more than 0.05 eV lower."}}, "g0w0": {"method": "Our DFT code ran G₀W₀ from r²SCAN, without spin–orbit coupling, on the host's own cell, with a k-mesh of 5×5×2, and on the defect's closed shells, with the supercell's 54 sites and one k-point. A closed shell's quasiparticle gives the level with the atoms held, and our own code corrects that for the cell's size, taking its charge as a point. It also adds the change that treating the layers as dielectric slabs makes to r²SCAN+rVV10's level in that cell. VASP's energy of the relaxation that follows is added where an electron leaves, and subtracted where one arrives. A level that takes several electrons at once is the mean of its steps. These levels weren't converged in the cell's size or checked against measurements, and a d or f level can depend strongly on the functional from which G₀W₀ starts.", "host's_gap_eV": 1.58, "levels": {"(0/−1)": {"r²SCAN+rVV10's_level_as_percent_of_HSE06's_gap": 23, "G₀W₀'s_level_above_its_valence_band_eV": 0.39, "as_percent_of_its_gap": 25, "steps": [{"from_charge": -1, "to_charge": 0, "G₀W₀'s_level_with_the_atoms_held_eV": 0.41, "r²SCAN+rVV10's_relaxation_energy_eV": 0.04, "change_in_a_larger_supercell_eV": -0.06}]}, "(−1/−2)": {"r²SCAN+rVV10's_level_as_percent_of_HSE06's_gap": 83, "G₀W₀'s_level_above_its_valence_band_eV": 1.31, "as_percent_of_its_gap": 83, "steps": [{"from_charge": -1, "to_charge": -2, "G₀W₀'s_level_with_the_atoms_held_eV": 1.36, "r²SCAN+rVV10's_relaxation_energy_eV": 0.05}]}}}}, "HSE06": {"method": {"name": "HSE06 supercell at one k-point, with the atoms relaxed from where r²SCAN+rVV10 left them after a search in PBEsol, and corrected for its size, with r²SCAN+rVV10's changes of energy in a larger supercell of 114 atoms at four k-points", "program": "Our DFT code, after the semilocal runs in VASP 6.6.1, with our own scripts for the search, the relaxations and the size correction", "known_error": "As it's run here, 19 levels of single donors were 0.10 eV from measured ones on average, or 32% of their mean depth. It gave no value for 1 more, which may be the harder ones. The tests of the method as it's run here weren't blind: the calculation, and our rules for which values count, were refined after results on those cases had been seen, though nothing was fitted to them. With an earlier build of VASP, no larger supercell and the atoms held, a blind test missed our pass mark on 20 donors, whose depths were 0.13 eV from measured ones on average (59% of the mean depth)."}, "values": {"host_band_gap_eV": 1.59, "stable_charges": [0, -1, -2], "transition_levels": [{"charges": "0/-1", "above_valence_band_eV": 0.25, "below_conduction_band_eV": 1.34}, {"charges": "-1/-2", "above_valence_band_eV": 1.22, "below_conduction_band_eV": 0.37}]}}, "DD-RSH-CAM": {"method": {"name": "DD-RSH-CAM supercell at one k-point, with the atoms relaxed from where r²SCAN+rVV10 left them after a search in PBEsol, and corrected for its size, with r²SCAN+rVV10's changes of energy in a larger supercell of 114 atoms at four k-points", "program": "Our DFT code, after the semilocal runs in VASP 6.6.1, with our own scripts for the search, the relaxations and the size correction", "known_error": "As it's run here, 20 levels of single donors were 0.15 eV from measured ones on average, or 50% of their mean depth, and mostly too deep. The tests of the method as it's run here weren't blind: the calculation, and our rules for which values count, were refined after results on those cases had been seen, though nothing was fitted to them. With an earlier build of VASP, no larger supercell and the atoms held, a blind test missed our pass mark on 17 donors, whose depths were 0.19 eV from measured ones on average (79% of the mean depth)."}, "values": {"host_band_gap_eV": 1.62, "stable_charges": [0, -1, -2], "transition_levels": [{"charges": "0/-1", "above_valence_band_eV": 0.3, "below_conduction_band_eV": 1.32}, {"charges": "-1/-2", "above_valence_band_eV": 1.27, "below_conduction_band_eV": 0.35}], "capture_of_a_carrier": {"check_of_the_relaxation_energy": {"method": "r²SCAN+rVV10 in VASP, on its own structures, corrected for each cell's size", "in_the_first_supercell_at_one_k_point_eV": 0.07, "in_114_atoms_with_four_k_points_eV": 0.05}, "charge_before": -2, "captures": "hole", "zero_phonon_line_eV": 1.27, "relaxation_energy_eV": 0.08, "mean_phonon_energy_meV": null, "huang_rhys_factor": null, "classical_barrier_to_nonradiative_capture_eV": null, "emission_peak_if_radiative_eV": 1.19, "emission_width_at_300_K_eV": 0.15}}}}, "formation_energy_from_the_elements_in_mid_gap": {"about": "The guest comes from its element at 0 K, and any atom that it replaces returns to its own, so no compound limits their chemical potentials. The Fermi level is in the middle of HSE06's gap, and each method has its own lowest charge there. The elements have r²SCAN's structures and magnetic orders in each method, but for weak moments and moves worth under 0.05 eV, and any change that r²SCAN found in a larger supercell is added in each. Unless it's noted otherwise, the r²SCAN and rev-vdW-DF2 values are VASP's, shifted by our DFT code's difference from it on single points in r²SCAN. The HSE06 value comes from the same code and supercells as its levels, with no dispersion forces. The rev-vdW-DF2 value comes from single points in VASP on r²SCAN's structures and spins, at each charge within 0.5 eV of the lowest in r²SCAN. HSE06's and rev-vdW-DF2's formation energies haven't been checked against measurements. HSE06's value rests on elemental W, and a hybrid is poorly suited to a metal with partly filled d bands.", "r²SCAN+rVV10": {"program": "VASP, shifted towards our DFT code", "charge": -1, "energy_eV": 5.17}, "HSE06": {"program": "our DFT code", "charge": -1, "energy_eV": 5.28, "by_charge_with_fermi_level_at_valence_band_top_eV": {"0": 5.83, "−1": 6.08, "−2": 7.3}}, "rev-vdW-DF2": {"program": "VASP, shifted towards our DFT code", "charge": -1, "energy_eV": 4.8}, "agreement": {"on_the_sign": "they agree", "spread_eV": 0.48, "spread_as_percent_of_the_mean_size": 9}}, "explaining_quantities": {"about": "These are for the first supercell, and the charges that came out stable, except those whose energy is only an estimate. Each functional relaxes from the last one's structure, and stops once it's predicted to gain under 8 meV more (16 in r²SCAN, after its first step), so distances may be a few hundredths of an Å off its own minimum, or still the last one's. One k-point can split bonds that should be equal, by as much as 6% for a soft centre in a narrow gap, and so a splitting of that size doesn't show a real distortion. A guest's move off its site may be false too. Orbitals are Kohn–Sham ones at the supercell's one k-point, which misses the band edges, and count from that functional's own valence-band top with no correction for the cell's charge, so they aren't transition levels. The nearest atoms needn't all be bonded.", "host_band_edges_on_r²SCAN+rVV10's_structure_with_the_mean_potentials_aligned": {"r²SCAN+rVV10": {"valence_band_top_eV": 0.0, "conduction_band_bottom_eV": 1.15}, "HSE06": {"valence_band_top_eV": -0.25, "conduction_band_bottom_eV": 1.33}}, "host_static_permittivity_in_r²SCAN_principal_values": [5.4, 13.3, 13.3], "r²SCAN+rVV10": {"moments_and_shares": "within VASP's atomic spheres", "nearest_atoms_of_the_replaced_atom_Å": {"S": [2.4, 2.4, 2.41, 2.41, 2.41, 2.41]}, "by_charge": {"0": {"no_atom_moved_in_this_functional": true, "nearest_atoms_Å": {"S": [2.39, 2.4, 2.4, 2.4, 2.73, 2.73], "W": [2.88, 2.89]}, "guest_off_its_site_Å": 0.39, "largest_move_of_a_host_atom_Å": 0.14, "the_cell's_moment_μB": 1, "moment_on_the_guest_μB": 0.01, "highest_filled_orbital": {"eV": -0.23, "percent_on_the_guest": 2}, "lowest_empty_orbital": {"eV": 0.08, "percent_on_the_guest": 3}}, "-1": {"no_atom_moved_in_this_functional": true, "nearest_atoms_Å": {"S": [2.39, 2.39, 2.4, 2.4, 2.69, 2.71], "W": [2.89, 2.9]}, "guest_off_its_site_Å": 0.38, "largest_move_of_a_host_atom_Å": 0.14, "the_cell's_moment_μB": 0, "highest_filled_orbital": {"eV": 0.28, "percent_on_the_guest": 3}, "lowest_empty_orbital": {"eV": 0.91, "percent_on_the_guest": 5}}, "-2": {"no_atom_moved_in_this_functional": true, "nearest_atoms_Å": {"S": [2.42, 2.42, 2.42, 2.42, 2.69, 2.69], "W": [2.94, 2.94]}, "guest_off_its_site_Å": 0.33, "largest_move_of_a_host_atom_Å": 0.14, "the_cell's_moment_μB": 1, "moment_on_the_guest_μB": 0.02, "highest_filled_orbital": {"eV": 1.01, "percent_on_the_guest": 4}, "lowest_empty_orbital": {"eV": 1.27, "percent_on_the_guest": 4}}}}, "HSE06": {"moments_and_shares": "Hirshfeld's and Voronoi's, in our DFT code", "nearest_atoms_of_the_replaced_atom_Å": {"S": [2.39, 2.39, 2.4, 2.4, 2.4, 2.4]}, "by_charge": {"0": {"nearest_atoms_Å": {"S": [2.38, 2.38, 2.38, 2.38, 2.73, 2.73], "W": [2.88, 2.88]}, "guest_off_its_site_Å": 0.39, "largest_move_of_a_host_atom_Å": 0.13, "the_cell's_moment_μB": 1, "moment_on_the_guest_μB": 0.02, "highest_filled_orbital": {"eV": -0.35, "percent_on_the_guest": 3}, "lowest_empty_orbital": {"eV": 0.43, "percent_on_the_guest": 4}}, "-1": {"nearest_atoms_Å": {"S": [2.37, 2.38, 2.38, 2.38, 2.7, 2.71], "W": [2.88, 2.89]}, "guest_off_its_site_Å": 0.39, "largest_move_of_a_host_atom_Å": 0.13, "the_cell's_moment_μB": 0, "highest_filled_orbital": {"eV": 0.24, "percent_on_the_guest": 4}, "lowest_empty_orbital": {"eV": 1.31, "percent_on_the_guest": 6}}, "-2": {"nearest_atoms_Å": {"S": [2.41, 2.41, 2.41, 2.41, 2.7, 2.7], "W": [2.92, 2.93]}, "guest_off_its_site_Å": 0.34, "largest_move_of_a_host_atom_Å": 0.13, "the_cell's_moment_μB": 1, "moment_on_the_guest_μB": 0.04, "highest_filled_orbital": {"eV": 1.07, "percent_on_the_guest": 5}, "lowest_empty_orbital": {"eV": 1.7, "percent_on_the_guest": 4}}}}, "DD-RSH-CAM": {"moments_and_shares": "Hirshfeld's and Voronoi's, in our DFT code", "nearest_atoms_of_the_replaced_atom_Å": {"S": [2.39, 2.39, 2.4, 2.4, 2.4, 2.4]}, "by_charge": {"0": {"nearest_atoms_Å": {"S": [2.38, 2.38, 2.38, 2.38, 2.72, 2.73], "W": [2.89, 2.89]}, "guest_off_its_site_Å": 0.39, "largest_move_of_a_host_atom_Å": 0.13, "the_cell's_moment_μB": 1, "moment_on_the_guest_μB": 0.02, "highest_filled_orbital": {"eV": -0.31, "percent_on_the_guest": 3}, "lowest_empty_orbital": {"eV": 0.5, "percent_on_the_guest": 4}}, "-1": {"nearest_atoms_Å": {"S": [2.37, 2.38, 2.38, 2.38, 2.69, 2.7], "W": [2.89, 2.9]}, "guest_off_its_site_Å": 0.38, "largest_move_of_a_host_atom_Å": 0.13, "the_cell's_moment_μB": 0, "highest_filled_orbital": {"eV": 0.27, "percent_on_the_guest": 4}, "lowest_empty_orbital": {"eV": 1.36, "percent_on_the_guest": 6}}, "-2": {"nearest_atoms_Å": {"S": [2.41, 2.41, 2.41, 2.41, 2.69, 2.69], "W": [2.93, 2.94]}, "guest_off_its_site_Å": 0.33, "largest_move_of_a_host_atom_Å": 0.13, "the_cell's_moment_μB": 1, "moment_on_the_guest_μB": 0.04, "highest_filled_orbital": {"eV": 1.06, "percent_on_the_guest": 6}, "lowest_empty_orbital": {"eV": 1.74, "percent_on_the_guest": 5}}}}}, "structure": {"host": {"relaxed_in": "r²SCAN+rVV10", "relaxed_by": "our DFT code", "cell": {"a": 3.17, "c": 12.494}, "sites": [["W", "2c", "1/3", "2/3", 0.25], ["S", "4f", "1/3", "2/3", 0.6249]], "starting_structure": "a measured one from the Crystallography Open Database"}, "defect_in_r²SCAN+rVV10": {"supercell_vectors_Å": [[9.511, 0.0, 0.0], [4.756, 8.237, 0.0], [0.0, 0.0, 12.494]], "the_16_nearest_atoms_from_the_guest_by_charge_Å": {"0": [["S", 1.34, -1.21, 1.57], ["S", -0.38, 1.77, 1.57], ["S", 1.34, -1.21, -1.57], ["S", -0.38, 1.77, -1.57], ["S", -1.96, -1.14, 1.51], ["S", -1.97, -1.14, -1.52], ["W", 1.27, 2.59, 0.0], ["W", 2.88, -0.19, 0.0], ["W", -1.93, 2.64, 0.0], ["W", 1.32, -2.99, -0.01], ["W", -3.57, -0.23, 0.0], ["W", -1.99, -2.97, -0.01], ["S", 2.84, 1.64, 1.56], ["S", 2.84, 1.64, -1.57], ["S", -3.48, 1.63, 1.53], ["S", -0.33, -3.83, 1.53]], "-1": [["S", -0.37, 1.77, -1.56], ["S", 1.35, -1.21, -1.56], ["S", -0.37, 1.77, 1.58], ["S", 1.35, -1.21, 1.57], ["S", -1.94, -1.13, -1.49], ["S", -1.94, -1.13, 1.52], ["W", 1.26, 2.6, 0.01], ["W", 2.9, -0.22, 0.01], ["W", -1.93, 2.63, 0.01], ["W", 1.31, -2.99, 0.01], ["W", -3.55, -0.22, 0.01], ["W", -1.96, -2.97, 0.01], ["S", 2.83, 1.63, -1.55], ["S", 2.83, 1.63, 1.57], ["S", -3.49, 1.64, -1.53], ["S", -3.49, 1.64, 1.55]], "-2": [["S", 1.4, -1.17, -1.59], ["S", 1.4, -1.17, 1.59], ["S", -0.31, 1.8, 1.6], ["S", -0.31, 1.8, -1.59], ["S", -1.91, -1.11, 1.54], ["S", -1.91, -1.11, -1.54], ["W", 1.3, 2.63, 0.0], ["W", 2.94, -0.19, 0.0], ["W", -1.88, 2.64, 0.0], ["W", 1.35, -2.96, 0.0], ["W", -1.91, -2.94, 0.0], ["W", -3.51, -0.19, 0.0], ["S", 2.87, 1.66, 1.55], ["S", 2.87, 1.66, -1.55], ["S", -3.45, 1.66, 1.54], ["S", -3.45, 1.67, -1.54]]}}}, "notes": {"on all the methods": ["Charges from +1 to −3 were calculated, in a supercell of 54 atoms whose images lie 9.5 Å apart. There, at one mean-value k-point, away from Γ, VASP relaxed 67 defect structures with PBEsol, and then, with r²SCAN+rVV10, the best at each charge that the defect held. A relaxation stops, often at its first step in the second functional, once it is predicted to gain under 4 meV more in the first or 8 meV in the second (16 after its first step), and that gain is counted. One that runs out of steps may have up to 50 meV left. The size correction (after Kumagai and Oba) uses a static permittivity of 5.4 to 13.3 by axis. That correction takes the crystal as uniform, and served for the search's comparisons of sites, structures and spins in PBEsol and r²SCAN+rVV10, and for relaxation energies. For the formation energies and levels it was then replaced, in each functional and supercell, by a like correction for a Gaussian charge in a stack of dielectric slabs, one for each layer, with 0.8 Å of vacuum between them and the same overall permittivities. That includes a dipole across the nearest gap between layers, whose size was matched to the far atoms' potentials. None of the tests against measurements used the slabs. Of the structures in PBEsol, 44 began from random distortions, at charges of +1, 0, −1, −2 and −3. Where PBEsol left other forms near the best there, the lowest few were relaxed in r²SCAN+rVV10 too. Last, two in PBEsol began from the best structure of a nearby charge. That stage found no clearly lower state that is counted. Since the first supercell's size can decide between close structures, two more of them, at charges of 0 and −1, were relaxed in r²SCAN+rVV10 in a larger one too. No clearly lower state came of that.", "Only the nearest neighbours are listed, so longer bonds may be left out.", "Every value leaves out spin–orbit coupling, which in r²SCAN+rVV10 narrows the host's gap by 0.05 eV (4%).", "The host was relaxed with its symmetry kept. On a coarser k-mesh that both codes took, VASP's gap with the supercell's PAW files differs from our DFT code's in HSE06 by +0.033 eV (+2.1%), and in DD-RSH-CAM by +0.042 eV (+2.6%). The conduction-band bottom is set by our DFT code's gap, so depths below it from VASP's cells would change by as much against VASP's own.", "DD-RSH-CAM's share of exact exchange comes from the electronic permittivity in r²SCAN, and wasn't made self-consistent. Fitted to the screening in the random-phase approximation on r²SCAN's bands, its inverse range is 1.40 Å⁻¹.", "The search can still miss a lower structure. In 91 settled defects of a random sample, twelve further random starting structures at each charge that they held lowered the least energy at some Fermi level by over 0.1 eV in 11, in r²SCAN's first supercell. The median of those falls was 0.4 eV (17% of the gap), and the largest 1.9 eV. Counting unstable charges too, 27 of 424 states fell by over 0.1 eV. This record's values include no such further random structures.", "To scale any error here, 0.1 eV is 6.3% of this crystal's gap in HSE06. The tests and other runs of ours that the methods' notes cite mostly used earlier builds of the programs."], "on r²SCAN+rVV10": ["Aligned by the mean electrostatic potential, HSE06's valence-band top lies 0.25 eV below r²SCAN+rVV10's, and its conduction-band bottom 0.19 eV above r²SCAN+rVV10's, whose gap is 1.15 eV with the supercell's settings. Unless it is said below, a deep level stays put while those edges move, so its depth changes by that edge's shift.", "With r²SCAN+rVV10, VASP also relaxed the states that are stable or nearly so in a larger supercell, of 114 atoms whose images lie 13.8 Å apart, and corrected them likewise. That changed their energies by −0.06 eV at 0, −0.12 eV at −1, −0.12 eV at −2 and −0.18 eV at −3. In that cell they and the perfect crystal were last relaxed with four k-points in place of one, which by itself changed their energies by up to 0.04 eV. One more state was run in that cell, but at a charge of +1, a filled level lies too near an empty one there to be sure that it holds its electrons, so its energy is less sure. The results include those changes, while the structures and the relaxation that follows a capture are the first cell's. Any other charge takes the change of the nearest one that was repeated. Counting from the valence-band top, the first cell alone gave (0/−1) at 0.42 eV; (−1/−2) at 1.32 eV. A still larger cell might move the formation energy by up to as much again, either way.", "No positive state was found to be stable in the gap (though the crossing (+1/0) lies only 0.09 eV inside the valence band).", "At a charge of 0, with one unpaired electron and 81% of the atoms' spin on four W, it has 6 S at 2.39 to 2.73 Å and 2 W at 2.89 Å, where W had 6 S at 2.41 Å, and lies 0.4 Å off the site. At a charge of −1, it has 6 S at 2.39 to 2.71 Å and 2 W at 2.90 Å, where W had 6 S at 2.41 Å, and lies 0.4 Å off the site. At a charge of −2, with one unpaired electron and 62% of the atoms' spin on two W and two S, it has 6 S at 2.42 to 2.69 Å and 2 W at 2.94 Å, where W had 6 S at 2.41 Å, and lies 0.3 Å off the site.", "At a charge of 0 the defect can capture an electron from the conduction-band bottom, which frees 1.21 eV. The atoms then move, by 0.8 amu^½ Å in mass-weighted distance, and give 0.02 eV to phonons, so the emission peaks at 1.19 eV. They relax too little within the cell for the phonons' energy to be told from noise, but by a classical estimate the band is 0.08 eV wide at half its height at 300 K. As it came, that energy is 37 meV, for a Huang–Rhys factor of 0.6, which is only for information. The two states' parabolas cross 16.4 eV up, which is the classical barrier to capture without light. Any error in HSE06's gap passes into these energies. With so little relaxation the barrier can't be told from noise either. In our tests of an earlier version of this method in GaN, emission peaks were 0.15 to 0.9 eV too low, or 4 to 26% of its gap.", "Each layer's mean position in its plane was held, since in a supercell one defect can make whole layers slide, as it couldn't in a large crystal. That near the conduction-band bottom, and at so high a charge, (−1/−2) may not lie in the gap at all, given the error of the correction for the cell's size.", "The chemical potentials rest on energies at 0 K in r²SCAN+rVV10, by our DFT code, of the elements, the host and any competing phases, each relaxed within its symmetry and searched for lower magnetic states in small cells. Those phases were picked from lists of known and predicted crystals by earlier calculations and learned potentials' estimates, so one may have been missed. Unmeasured cells that seem to be only the host with a little of the guest weren't counted."], "on HSE06": ["Our DFT code then relaxed the perfect cell and six of the defect's structures in HSE06, on the same lattice but without dispersion forces. The perfect cell's atoms moved by up to 0.01 Å, which gained 0.04 eV, and the defect's structures were given the same moves beforehand. The valence-band top and the gap of 1.59 eV are HSE06's by our DFT code for the crystal's own cell, whose atoms were relaxed likewise, but on a k-mesh and with its symmetry kept. That widened the gap by 0.01 eV.", "At each structure's end our DFT code searched for a lower electronic state, with the net spin free. The atoms were held in that search, so it can miss a state that is lower only once they have moved. For the states that count it found none more than 0.03 eV lower.", "With r²SCAN+rVV10, VASP also relaxed the states that are stable or nearly so in a larger supercell, of 114 atoms whose images lie 13.8 Å apart, and corrected them likewise. That changed their energies by −0.06 eV at 0, −0.12 eV at −1, −0.12 eV at −2 and −0.18 eV at −3. In that cell they and the perfect crystal were last relaxed with four k-points in place of one, which by itself changed their energies by up to 0.04 eV. One more state was run in that cell, but at a charge of +1, a filled level lies too near an empty one there to be sure that it holds its electrons, so its energy is less sure. HSE06 wasn't run in that cell, and its energies at those charges are given the same changes. Any other charge takes the change of the nearest one that was repeated.", "No positive state was found to be stable in the gap (though the crossing (+1/0) lies only 0.25 eV inside the valence band).", "Counting from the valence-band top, the study from r²SCAN+rVV10's energies, in HSE06's gap of 1.58 eV on r²SCAN's structure, has (0/−1) at 0.37 eV; (−1/−2) at 1.32 eV.", "At a charge of 0, with one unpaired electron and 77% of the atoms' spin on four W, it has 6 S at 2.38 to 2.73 Å and 2 W at 2.88 Å, where W had 6 S at 2.40 Å, and lies 0.4 Å off the site. At a charge of −1, it has 6 S at 2.37 to 2.71 Å and 2 W at 2.89 Å, where W had 6 S at 2.40 Å, and lies 0.4 Å off the site. At a charge of −2, with one unpaired electron and 54% of the atoms' spin on two W and two S, it has 6 S at 2.41 to 2.70 Å and 2 W at 2.93 Å, where W had 6 S at 2.40 Å, and lies 0.3 Å off the site.", "The defect's own relaxation in HSE06 gained 0.01 eV at +1, 0.01 eV at 0, 0.01 eV at −1, 0.01 eV at −2 and 0.01 eV at −3.", "By the forces that set off that motion, the phonons' mean energy is 39 meV, and so the Huang–Rhys factor is 2.1. That makes the band 0.13 eV wide at half its height in the cold, and 0.17 eV at 300 K. The two states' parabolas cross 4.0 eV up, which is the classical barrier to capture without light. Any error in HSE06's gap passes into these energies. Stiff modes rule the phonons' mean energy, so the Huang–Rhys factor is a lower bound. This hybrid's light, as it's calculated here, wasn't checked against measurement.", "Each layer's mean position in its plane was held, since in a supercell one defect can make whole layers slide, as it couldn't in a large crystal."], "on DD-RSH-CAM": ["Our DFT code then relaxed the perfect cell and six of the defect's structures in DD-RSH-CAM, on the same lattice but without dispersion forces. The perfect cell's atoms moved by up to 0.01 Å, which gained 0.03 eV, and the defect's structures were given the same moves beforehand. The valence-band top and the gap of 1.62 eV are DD-RSH-CAM's by our DFT code for the crystal's own cell, whose atoms were relaxed likewise, but on a k-mesh and with its symmetry kept. That widened the gap by 0.01 eV. DD-RSH-CAM's share of exact exchange falls from 100% at short range to 9% at long range, which is the inverse of the crystal's electronic permittivity, and is half way between at 0.3 Å. Where a band edge is made of d levels whose shell isn't full, DD-RSH-CAM's gap can be far too wide: by 1 to 3 eV in the monoxides from MnO to NiO (Liu et al., 2020, J. Phys.: Condens. Matter 32, 015502). In our tests it is 0.7 eV too wide in TiO₂, whose shell is empty, and in LiCoO₂, whose cobalt has no moment, it is 6.5 eV where HSE06 gives 4.2.", "At each structure's end our DFT code searched for a lower electronic state, with the net spin free. The atoms were held in that search, so it can miss a state that is lower only once they have moved. For the states that count it found none more than 0.03 eV lower.", "With r²SCAN+rVV10, VASP also relaxed the states that are stable or nearly so in a larger supercell, of 114 atoms whose images lie 13.8 Å apart, and corrected them likewise. That changed their energies by −0.06 eV at 0, −0.12 eV at −1, −0.12 eV at −2 and −0.18 eV at −3. In that cell they and the perfect crystal were last relaxed with four k-points in place of one, which by itself changed their energies by up to 0.04 eV. One more state was run in that cell, but at a charge of +1, a filled level lies too near an empty one there to be sure that it holds its electrons, so its energy is less sure. DD-RSH-CAM wasn't run in that cell, and its energies at those charges are given the same changes. Any other charge takes the change of the nearest one that was repeated.", "As the Fermi level rises through the gap, the defect's charge goes from 0 to −1, then −2. (0/−1) lies 0.30 eV above the valence-band top and 1.32 eV below the conduction-band bottom. (−1/−2) lies 1.27 eV above the valence-band top and 0.35 eV below the conduction-band bottom. No positive state was found to be stable in the gap (though the crossing (+1/0) lies only 0.19 eV inside the valence band).", "Counting from the valence-band top, the study from r²SCAN+rVV10's energies, in HSE06's gap of 1.6 eV, has (0/−1) at 0.37 eV; (−1/−2) at 1.32 eV. That puts (0/−1) 1.21 eV and (−1/−2) 0.26 eV below HSE06's conduction-band bottom.", "At a charge of 0, with one unpaired electron and 76% of the atoms' spin on four W, it has 6 S at 2.38 to 2.73 Å and 2 W at 2.89 Å, where W had 6 S at 2.40 Å, and lies 0.4 Å off the site. At a charge of −1, it has 6 S at 2.37 to 2.70 Å and 1 W at 2.89 Å, where W had 6 S at 2.40 Å, and lies 0.4 Å off the site. At a charge of −2, with one unpaired electron and 53% of the atoms' spin on two W and two S, it has 6 S at 2.41 to 2.69 Å and 2 W at 2.94 Å, where W had 6 S at 2.40 Å, and lies 0.3 Å off the site.", "The defect's own relaxation in DD-RSH-CAM gained 0.01 eV at +1, 0.01 eV at 0, 0.01 eV at −1, 0.01 eV at −2 and 0.01 eV at −3.", "At a charge of −2 the defect can capture a hole from the valence-band top, which frees 1.27 eV. The atoms then move, by 0.8 amu^½ Å in mass-weighted distance, and give 0.08 eV to phonons, so the emission peaks at 1.19 eV. They relax too little within the cell for the phonons' energy to be told from noise, but by a classical estimate the band is 0.15 eV wide at half its height at 300 K. As it came, that energy is 40 meV, for a Huang–Rhys factor of 2.0, which is only for information. The two states' parabolas cross 4.5 eV up, which is the classical barrier to capture without light. Any error in DD-RSH-CAM's gap passes into these energies. With so little relaxation the barrier can't be told from noise either. This hybrid's light, as it's calculated here, wasn't checked against measurement.", "Each layer's mean position in its plane was held, since in a supercell one defect can make whole layers slide, as it couldn't in a large crystal."]}, "run_times": ["HSE06 single point, with a search for lower states, in our DFT code (54 atoms): 169 s on 8 vCPUs (AMD EPYC).", "HSE06 relaxation, with a search for lower states, in our DFT code (54 atoms): 97 s on 8 vCPUs (AMD EPYC).", "HSE06 band edges of the host in our DFT code (6 atoms): 5 s on 16 vCPUs (AMD EPYC).", "HSE06 relaxation of the host's own cell in our DFT code (6 atoms): 15 s on 8 vCPUs (AMD EPYC).", "HSE06 band edges of the host in our DFT code (6 atoms): 19 s on 8 vCPUs (AMD EPYC).", "HSE06 relaxation, with a search for lower states, in our DFT code, 6 runs (54 atoms): 15 to 30 s each on one H200.", "DD-RSH-CAM single point, with a search for lower states, in our DFT code (54 atoms): 373 s on 8 vCPUs (AMD EPYC).", "DD-RSH-CAM relaxation, with a search for lower states, in our DFT code (54 atoms): 121 s on 8 vCPUs (AMD EPYC).", "DD-RSH-CAM band edges of the host in our DFT code (6 atoms): 8 s on 16 vCPUs (AMD EPYC).", "DD-RSH-CAM relaxation of the host's own cell in our DFT code (6 atoms): 13 s on 8 vCPUs (AMD EPYC).", "DD-RSH-CAM band edges of the host in our DFT code (6 atoms): 12 s on 8 vCPUs (AMD EPYC).", "DD-RSH-CAM relaxation, with a search for lower states, in our DFT code, 6 runs (54 atoms): 22 to 43 s each on one H200.", "HSE06 single point, with a search for lower states, in our DFT code (54 atoms): 10 s on one H100.", "DD-RSH-CAM single point, with a search for lower states, in our DFT code (54 atoms): 13 s on one H100.", "HSE06 single point of a reference in our DFT code, 2 runs (1 to 2 atoms): 14 to 73 s each on 8 vCPUs (AMD EPYC, Intel Xeon).", "r²SCAN+rVV10 single point, with a search for lower states, in our DFT code, 4 runs (54 atoms): 77 to 222 s each on 8 vCPUs (Intel Xeon).", "r²SCAN+rVV10 single point of a reference in our DFT code, 2 runs (1 to 2 atoms): 8 to 9 s each on 8 vCPUs (Intel Xeon).", "G₀W₀ of the host in our DFT code (6 atoms): 12 s on 16 vCPUs (Intel Xeon).", "G₀W₀ of a doped supercell in our DFT code (54 atoms): 56 s on 16 vCPUs (Intel Xeon)."]}